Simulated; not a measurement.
{"formula": "YAu2ZnGa", "space_group": "I-4m2", "property": "relaxed structure and formation energy", "method": {"name": "r²SCAN", "program": "our DFT code", "known_error": "On alloys and other crystals with few anions or none in our tests, it missed measured formation enthalpies by 0.05 eV per atom and volumes by 1.5% on average. Its competing phases and elements may have used any of our builds. Put on one zero, their energies agreed within 0.13 meV per atom in nine of ten, but about one magnetic run in fifty ended in another state."}, "notes": ["A learned potential took the relaxation's first steps, and DFT finished it. No distortion of lower symmetry was looked for, except any that an order of spins or orbitals brings, so the crystal may be unstable against one.", "The values with spin–orbit coupling rest on a further run, with no atom moved. All the others leave it out. In our tests on six compounds, our DFT code and VASP differed by 0.01 eV per atom on average in the coupling's effect on the formation energy.", "The hull is built from a list of measured and predicted phases of these elements, in the same method. Most of those were relaxed by a learned potential and then loosely by DFT, which in a few left the potential's cell as it was.", "In our tests the cohesive energies of 22 transition metals missed by 0.4 eV per atom on average, and a compound carries its elements' errors in proportion.", "The states at the Fermi level are averaged over about 0.1 eV.", "The formation energy is relative to hcp Y (ferromagnetic in r²SCAN, unlike the real metal; the moments lower that metal by about 40 meV per Y atom), fcc Au, hcp Zn and α-Ga.", "Our list of phases has no other structure of this formula, so none was compared."], "caution": "Some of these results are doubtful; see the notes after them.", "structure": {"cell": {"a": 3.948, "c": 12.489}, "sites": [["Y", "2a", 0, 0, 0], ["Au", "4e", 0, 0, 0.3906], ["Zn", "2c", 0, 0.5, 0.25], ["Ga", "2d", 0, 0.5, 0.75]], "relaxed_in": "r²SCAN", "before_relaxation": {"source": "a calculated one from the Alexandria database", "space_group": "I-4m2", "cell": {"a": 3.978, "c": 12.691}, "sites": [["Y", "2a", 0, 0, 0], ["Au", "4e", 0, 0, 0.3916], ["Zn", "2c", 0, 0.5, 0.25], ["Ga", "2d", 0, 0.5, 0.75]]}}, "values": {"formation_energy_eV_per_atom": -0.621, "energy_above_hull_meV_per_atom": 36, "cohesive_energy_eV_per_atom": 3.68, "band_gap_eV": 0.0, "states_at_fermi_level_per_eV_per_atom": 0.43, "unenhanced_sommerfeld_coefficient_mJ_per_K2_per_mol_of_atoms": 1.02, "density_g_per_cm3": 10.54, "volume_Å3_per_atom": 19.47, "magnetic_order": "none", "formation_energy_with_spin_orbit_eV_per_atom": -0.648, "band_gap_with_spin_orbit_eV": 0.0, "states_at_fermi_level_with_spin_orbit_per_eV_per_atom": 0.43, "dimensions_of_bonding": 3, "is_polar": false, "nearest_neighbours_Å": {"Au–Ga": 2.64, "Au–Zn": 2.64, "Y–Au": 3.11}, "neighbours": {"Y": "8 Au at 3.11 Å [distorted cube]", "Au": "2 Zn at 2.64 Å, 2 Ga at 2.64 Å, 1 Au at 2.73 Å and 4 Y at 3.11 Å", "Zn": "4 Au at 2.64 Å and 4 Ga at 2.79 Å", "Ga": "4 Au at 2.64 Å and 4 Zn at 2.79 Å"}, "shortest_distances_of_other_pairs_Å": {"Y–Zn": 3.69, "Y–Ga": 3.69, "Y–Y": 3.95, "Zn–Zn": 3.95, "Ga–Ga": 3.95}, "lowest_mixture_of_other_formulas": [{"formula": "YAu6Zn6", "space_group": "P6/mmm", "share_of_atoms": 0.433, "formation_energy_eV_per_atom": -0.409, "structure_is_from": "Alexandria"}, {"formula": "YAuGa", "space_group": "Imm2", "share_of_atoms": 0.4, "formation_energy_eV_per_atom": -0.921, "structure_is_by_analogy": true}, {"formula": "YAu2Ga2", "space_group": "P4/nmm", "share_of_atoms": 0.167, "formation_energy_eV_per_atom": -0.667, "structure_is_from": "OQMD"}], "energy_above_that_mixture_meV_per_atom": 36}, "notes_on_the_results": {"notes": ["In a separate calculation of its elastic constants at 0 K, a strain lowered the structure's energy, so it came out mechanically unstable. These values are for it undistorted.", "No lower state came from starting with parallel or opposed spins."]}, "run_times": {"relaxation_and_ground_state": ["The learned potential PET-MAD, first guess at the structure, which DFT may not use (5 atoms): 11 s on 4 vCPUs (AMD EPYC).", "Our DFT code, r²SCAN single point, 10 runs: from 7 s (5 atoms, 400 k-points, light settings) to 32 s (10 atoms, 200 k-points, spin-polarised, light settings) on 4 vCPUs (AMD EPYC), summing to 2.3 min.", "Our DFT code, r²SCAN single point (10 atoms, 288 k-points, spin-polarised, light settings): 19 s on 16 vCPUs (AMD EPYC).", "Our DFT code, r²SCAN relaxation, 2 runs (5 atoms, 5 steps): 16 s (400 k-points) and 27 s (972 k-points) on 4 vCPUs (AMD EPYC).", "Our DFT code, r²SCAN single point with band energies (5 atoms, 512 k-points, bands at 210 k-points): 22 s on 4 vCPUs (AMD EPYC).", "Our DFT code, r²SCAN single point with density of states (5 atoms, 243 k-points, 1,944-point k-mesh for the density of states): 22 s on 4 vCPUs (AMD EPYC).", "Our DFT code, r²SCAN+SOC single point with density of states (5 atoms, 243 k-points, 1,944-point k-mesh for the density of states): 17 s on 16 vCPUs (AMD EPYC).", "Together these used 25 vCPU-minutes."]}}